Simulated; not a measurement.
{"formula": "CoNi9Ge2", "space_group": "P4/mmm", "property": "magnetocrystalline anisotropy and orbital moments", "method": {"name": "r²SCAN with spin–orbit coupling, in the projected form, by second variation, summed by tetrahedra", "program": "dft", "known_error": "On 20 ferromagnetic metals in our tests, given their measured structures and orders, it had the measured easy direction for 16 and the anisotropy constant within a factor of two for 10, but another order can reverse its sign. r²SCAN has no unique form for spins that can tilt. On 60 random magnets with small cells, in the DFT code but with smearing, older PAW data and coarser k-meshes, the spin–orbit part in its multicollinear form, which we trust less, differed from the projected form's by a median of 21%, and had the other sign for 6. In the projected form, second variation came within 10% of self-consistent runs for 56 of the 58 of those that had both."}, "notes": ["These values belong to the calculated collinear order, which may well not be the real one, and another order would have others.", "The anisotropy field is 2K/M, the magnetic hardness is √(K/μ₀M²), and the bound on the energy product is for a coercivity as large as that field.", "The anisotropy is for 0 K, and includes the dipolar energy. We haven't tested the orbital moments against measurements.", "An element's sites are numbered as they come in the structure.", "The remaining notes are on the crystal's structure and ground state.", "r²SCAN puts the magnetic metals Cr, Fe and Co too low in energy beside many of their compounds, so one that has been made can seem unstable, most of all where that element is among its competing phases.", "r²SCAN can give a metal moments that are too large, or that the real one lacks, and can choose the wrong order."], "caution": "The crystal's structure or ground state is in some doubt; see the notes after the results.", "values": {"anisotropy_constant_MJ_per_m3": 0.29, "anisotropy_energy_meV_per_magnetic_atom": 0.039, "easy_axis": "c", "direction_is_clear_of_the_k_point_error": true, "anisotropy_field_T": 1.5, "magnetic_hardness_parameter": 1.27, "bound_on_the_energy_product_kJ_per_m3": 45, "spin_magnetisation_T": 0.47, "orbital_moments_μB": {"spins along c": {"Co": 0.082, "Ni1": 0.058, "Ni3": 0.008, "Ni4": 0.037}, "spins along a": {"Co": 0.084, "Ni1": 0.046, "Ni3": 0.018, "Ni4": 0.032}}}, "structure": {"cell": {"a": 3.523, "c": 10.559}, "sites": [["Co", "1a", 0, 0, 0], ["Ni", "1c", 0.5, 0.5, 0], ["Ni", "2e", 0, 0.5, 0.5], ["Ni", "2h", 0.5, 0.5, 0.3329], ["Ni", "4i", 0, 0.5, 0.1636], ["Ge", "2g", 0, 0, 0.3324]], "relaxed_in": "r²SCAN", "starting_structure": "a calculated one from the Alexandria database"}, "ground_state": {"method": "r²SCAN", "program": "dft", "energy_above_hull_meV_per_atom": 21, "magnetic_order": "ferromagnetic", "kind_of_order_is_decided_in_this_method": false}, "notes_on_the_results": {"notes": ["Spin–orbit coupling is added to the collinear state by second variation. In r²SCAN the spin moments within atomic spheres are Co 2.14, Ni1 0.84, Ni3 0.25, Ni4 0.59 μB. The magnetic atoms are taken to be those of Co, Ni1 and Ni4.", "The easy axis is c. Spins at right angles to it, along a, cost 0.0390 meV per magnetic atom more, so K = 0.286 MJ/m³, to within about 0.037 from the k-points and how they are summed.", "In meV per magnetic atom, the energy along a less that along c is made of +0.058 from spin–orbit coupling in second variation with smearing, −0.009 from removing the smearing and −0.011 from the dipolar fields between the atoms (without a sample's shape). Half the change in each element's spin–orbit energy is Co −0.047, Ni +0.100, Ge +0.006. That splits what two elements cause together equally between them, and would add up to the first part if second order were exact.", "Orbital moments are means over a site's atoms, projected on orthogonalised (Löwdin) atomic orbitals, in second variation, and positive where parallel to the atom's spin.", "The dipolar part is summed over the spin density of the run without spin–orbit coupling. It leaves out each atom's field on itself, taking an atom to be all the points that lie nearest to it.", "In its projected form, r²SCAN sees the spin density only along the direction that is being tested, so a tilt of the spins away from that direction has no exchange field.", "The finest k-mesh has 2,304 points. The directions' energies are summed on it by tetrahedra, which have no smearing but converge more slowly with the k-mesh. The density, the spin and orbital moments and the elements' shares have a Gaussian smearing of 0.1 eV. The PAW data and the cutoff, of 561 eV, are the defaults of the DFT code.", "The remaining notes are on the crystal's structure and ground state.", "The magnetic order is undecided, since the lowest states are too close to rank with confidence."]}, "run_times": {"this_property": ["r²SCAN single point (12 atoms, 288 k-points, spin-polarised): 60 s on 4 vCPUs (Intel Xeon).", "NumPy and SciPy, dipolar sum over the spin density: 7 s on 4 vCPUs (Intel Xeon).", "r²SCAN single point with force-theorem magnetic anisotropy, continued from the converged state (12 atoms, 288 k-points, 2,304-point k-mesh for the non-self-consistent bands, spin-polarised): 7.5 min on 4 vCPUs (Intel Xeon).", "Together these used 34 vCPU-minutes."]}}